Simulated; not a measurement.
{"formula": "LaY4As5", "space_group": "C2/m", "property": "Bader charges", "method": {"name": "r²SCAN+rVV10, with Bader's analysis of the density", "program": "our DFT code", "known_error": "In our tests on over 100 crystals, our DFT code's and VASP's mean charges of an element differed by 0.01 e in the median, and by about 0.3 e at most, in perchlorates, where our DFT code's match a calculation with all the electrons."}, "notes": ["Sites are numbered by element in the order of the structure's list, and are given only where an element's atoms differ by 0.05 e or more.", "A Bader charge is not an oxidation state: in a salt it's usually smaller, and in an alloy it also counts how the atoms share the space.", "Our own script averages the atoms' charges, and gives any maximum of the density on a bond between two like atoms of a non-metal or metalloid to those atoms.", "Electrons between the atoms, as in an electride, count as an atom's unless the density has a maximum there."], "values": {"mean_charges_e": {"La": 1.65, "Y": 1.83, "As": -1.79}, "charges_of_unlike_sites_e": {"As1": -1.83, "As2": -1.8, "As3": -1.76}, "mean_basin_volumes_Å3": {"La": 21.7, "Y": 15.8, "As": 33.9}}, "structure": {"cell": {"a": 13.79, "b": 4.158, "c": 10.191, "beta": 119.48}, "sites": [["La", "2a", 0, 0, 0], ["Y", "4i", 0.2006, 0, 0.7958], ["Y", "4i", 0.4016, 0, 0.5998], ["As", "2c", 0, 0, 0.5], ["As", "4i", 0.2029, 0, 0.3075], ["As", "4i", 0.395, 0, 0.1044]], "relaxed_in": "r²SCAN+rVV10", "starting_structure": "a calculated one from the Alexandria database"}, "ground_state": {"method": "r²SCAN+rVV10", "program": "our DFT code", "energy_above_hull_meV_per_atom": 14, "magnetic_order": "none"}, "run_times": {"this_property": ["Our DFT code, r²SCAN+rVV10 single point with Bader charges (10 atoms, 400 k-points): 22 s on 16 vCPUs (AMD EPYC)."]}}